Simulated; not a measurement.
{"formula": "Nd3RuO7", "space_group": "Amm2", "property": "lattice thermal conductivity", "of": {"temperature_K": 300}, "method": {"name": "the phonons' Boltzmann equation with three-phonon, four-phonon and isotope scattering but none by spins, and wave-like tunnelling between branches, on forces from r²SCAN", "program": "Our DFT code, phono3py 4.13 and FourPhonon 1.3, with our own scripts for the force constants", "known_error": "In our test of r²SCAN near 300 K on 7 crystals with such strongly damped phonons, it was typically a factor of 1.4 from the measured value, and mostly too low. None of those was a metal or a magnet, or held hydrogen."}, "notes": ["The crystal is taken as perfectly ordered, and any mixing of its elements on one kind of site, as in a solid solution, would usually lower the conductivity, and greatly if their masses differ widely.", "The conductivity is a mean over directions, for the perfect lattice as it is at 0 K, whether or not that survives to this temperature.", "The force constants were fitted to the forces in 36 randomly displaced supercells, with Born charges found by perturbation theory in our DFT code with PBEsol+U, on the crystal as relaxed in that, with a U of 3.5 eV on Ru.", "The strongest bonds set the cubic forces' share, which says little of a loosely held atom.", "The carriers' medians are weighted by the heat that each mode carries, and that of the free path needn't be the product of the other two. These medians follow whichever modes still carry the heat, so more scattering can raise them.", "Branches are counted from the lowest at each wavevector.", "The phonons' mesh has 250 wavevectors, and a listed mode's share of the heat is that of all its equivalent wavevectors together. The modes nearest Γ also stand for the longer waves that the mesh misses, so their shares, and those of the lowest frequencies, depend on the mesh. The four-phonon rates are sampled at random, so the lifetime and share of a mode that is scattered mostly that way can be far off.", "Tunnelling between branches is in the conductivity, and is left out of the shares of the heat and of the medians.", "The 4f levels of Nd, which scatter phonons and hold heat in a real crystal, are left out.", "An element's sites are numbered in the order in which the structure lists them.", "The heat capacity and the diffusivity too are the vibrations' alone.", "Wavevectors q are in the reciprocal axes of the conventional cell.", "Our tests of these vibrations against measurement had no crystal with a partly filled 4f shell in the core.", "The remaining notes are on the crystal's structure and ground state.", "Nd is calculated as trivalent, with its 4f electrons held in the core, so their moment and levels are left out. Its PAW file is pslibrary's, regenerated with an added f projector that was set by agreement with VASP.", "r²SCAN can choose the wrong magnetic order, or give one to a crystal that really has none."], "caution": "Some of these results are doubtful; see the notes after them.", "structure": {"cell": {"a": 7.514, "b": 10.922, "c": 7.504}, "sites": [["Nd", "4c", 0.2475, 0, 0], ["Nd", "4d", 0, 0.2184, 0.3386], ["Nd", "4e", 0.5, 0.2252, 0.7234], ["Ru", "4c", 0.2515, 0, 0.5347], ["O", "2a", 0, 0, 0.4583], ["O", "2b", 0.5, 0, 0.6216], ["O", "4d", 0, 0.1331, 0.0582], ["O", "4e", 0.5, 0.1308, 0.0027], ["O", "8f", 0.2111, 0.1248, 0.7229], ["O", "8f", 0.2934, 0.127, 0.3628]], "relaxed_in": "r²SCAN", "starting_structure": "a calculated one from the Materials Project"}, "values": {"conductivity_W_per_m_K": 1.8, "conductivity_by_axis_W_per_m_K": {"a": 2.6, "b": 1.6, "c": 1.4}, "isotopically_pure_conductivity_W_per_m_K": 1.9, "conductivity_in_100_nm_grains_W_per_m_K": 1.5, "conductivity_by_axis_within_one_100_nm_grain_W_per_m_K": {"a": 2.1, "b": 1.3, "c": 1.2}, "frequency_below_which_heat_is_carried_in_100_nm_grains_cm-1": {"50%": 87, "90%": 320}, "percent_of_heat_by_the_lowest_three_branches_in_100_nm_grains": 43, "lattice_thermal_diffusivity_mm2_per_s": 0.77, "isochoric_heat_capacity_MJ_per_m3_K": 2.38, "heat_carriers": {"median_free_path_nm": 6.0, "median_speed_km_per_s": 2.7, "median_lifetime_ps": 2.1, "percent_of_heat_capacity_that_carries_half_the_heat": 0.6}, "frequency_below_which_heat_is_carried_cm-1": {"50%": 47, "90%": 259}, "percent_of_heat_by_frequency_cm-1": {"0 to 50": 51, "50 to 100": 13, "100 to 150": 8, "150 to 200": 9, "200 to 250": 7, "250 to 300": 3, "300 to 350": 2, "350 to 400": 1, "400 to 450": 1, "over 450": 4}, "percent_of_heat_by_branch": {"1": 20, "2": 31, "3": 5, "4": 2, "5": 3, "6": 1, "7 to 66": 38}, "modes_that_carry_the_most_heat": [{"branch": 1, "at": "q = (1/5, 0, 0)", "equivalent_wavevectors": 2, "frequency_cm-1": 25, "speed_km_per_s": 2.7, "lifetime_ps": 60, "percent_of_heat": 7.7}, {"branch": 2, "at": "q = (1/5, 1/5, 0)", "equivalent_wavevectors": 4, "frequency_cm-1": 34, "speed_km_per_s": 2.9, "lifetime_ps": 32, "percent_of_heat": 7.5}, {"branch": 2, "at": "q = (0, 1/5, 0)", "equivalent_wavevectors": 2, "frequency_cm-1": 22, "speed_km_per_s": 3.5, "lifetime_ps": 43, "percent_of_heat": 5.6}, {"branch": 2, "at": "q = (1/5, 0, 0)", "equivalent_wavevectors": 2, "frequency_cm-1": 32, "speed_km_per_s": 3.5, "lifetime_ps": 23, "percent_of_heat": 5.0}, {"branch": 2, "at": "q = (0, 1/5, 1/5)", "equivalent_wavevectors": 4, "frequency_cm-1": 33, "speed_km_per_s": 2.9, "lifetime_ps": 16, "percent_of_heat": 3.7}, {"branch": 1, "at": "q = (1/5, 1/5, 0)", "equivalent_wavevectors": 4, "frequency_cm-1": 30, "speed_km_per_s": 2.6, "lifetime_ps": 18, "percent_of_heat": 3.5}, {"branch": 1, "at": "q = (0, 1/5, 0)", "equivalent_wavevectors": 2, "frequency_cm-1": 20, "speed_km_per_s": 3.2, "lifetime_ps": 28, "percent_of_heat": 3.0}, {"branch": 2, "at": "q = (0, 0, 1/5)", "equivalent_wavevectors": 2, "frequency_cm-1": 28, "speed_km_per_s": 2.8, "lifetime_ps": 20, "percent_of_heat": 2.8}], "heat_capacity_weighted_anharmonic_linewidth_percent_of_frequency": 6.0, "cubic_forces_at_classical_thermal_displacements_percent_of_harmonic": 15, "four_phonon_percent_of_heat_carrying_phonons_scattering": 19, "tunnelling_percent_of_conductivity": 31}, "ground_state": {"method": "r²SCAN", "program": "our DFT code", "energy_above_hull_meV_per_atom": 0, "magnetic_order_without_4f_moments": "antiferromagnetic"}, "notes_on_the_results": {"notes": ["The forces are those of the antiferromagnetic state that was calculated, at 0 K. Its spins then have less symmetry than the crystal, so the fit averages the force constants over their domains, and misses the harmonic forces by 0.3%. Heat that the spins carry is left out, and so is their scattering of phonons. That scattering would lower the lattice's part, above all where the spins are disordered. In our test at 300 K, MnF₂, MnO and MnTe, and NiO and Fe₂O₃ with a U, came out at 0.7 to 1.4 times their measured conductivities, but Cr₂O₃ at 3.4 times.", "The conductivity would be 33% higher without four-phonon scattering, and 1% higher in the relaxation-time approximation.", "Our own correction for the longest sound waves, which phono3py's mesh samples poorly, gives 11% of the conductivity.", "The grains' walls are taken to scatter every phonon. The conductivity in grains includes 0.58 W/(m K) of tunnelling, which was calculated again with the walls' scattering added to the modes' widths. The values by axis within one grain include tunnelling.", "Tunnelling isn't calculated again for the mean values without four-phonon scattering and with one isotope of each element, but is held at 0.58 W/(m K).", "By the fitted force constants, the lowest optical mode at Γ is 67 cm⁻¹, moving the atoms mostly along c, with 95% of its kinetic energy on Nd (93% on Nd1); and the lowest mode of the waves that double the cell, at q = (0, 1/2, 1/2), is 13 cm⁻¹, moving the atoms mostly along c, with 75% of its kinetic energy on Nd (70% on Nd1) and 16% on O (11% on O6). Under 40 cm⁻¹ the fit can be off by tens of cm⁻¹, and can hide a weak instability. A mode can be low because its atoms are heavy, so these shares needn't show which atom is held most loosely.", "At 300 K its phonons are strongly damped. Heat then also shifts their frequencies, which is left out, and can change the value by a third or more.", "A separate calculation of its harmonic spectrum, by frozen waves, found no imaginary mode at its own wavevectors.", "The remaining notes are on the crystal's structure and ground state.", "The crystal's relaxation began in space group Cmcm with 22 atoms in the primitive cell, and didn't keep that symmetry.", "The pattern of the opposed spins is in doubt, since the order that was lowest in rougher runs seems to lack a change of structure by which the ground state gained.", "Without a U, the gap in r²SCAN of a compound with moments on an open d shell can be several times too narrow.", "The ground state leaves out spin–orbit coupling, which is strong on Ru, and can change or remove the moments, and with them the order and any gap."]}, "run_times": {"this_property": ["Drawing of randomly displaced supercells: 4 s on 4 vCPUs (AMD EPYC).", "Our DFT code, r²SCAN single point, 40 runs (spin-polarised): from 46 s (132 atoms, 4 k-points) to 7.2 min (220 atoms, 9 k-points) on 16 vCPUs (AMD EPYC), summing to 87 min.", "Our DFT code, PBEsol+U single point, 2 runs (44 atoms, spin-polarised): 41 s (24 k-points) and 59 s (75 k-points) on 16 vCPUs (AMD EPYC).", "Our DFT code, PBEsol+U relaxation (44 atoms, 24 k-points, spin-polarised, 7 steps): 2.8 min on 16 vCPUs (AMD EPYC).", "Our DFT code, PBEsol+U single point with band energies, 3 runs (44 atoms, 75 k-points, spin-polarised): from 96 s (bands at 17 k-points) to 4.2 min (bands at 65 k-points) on 16 vCPUs (AMD EPYC), summing to 9.7 min.", "Our DFT code, PBEsol+U DFPT permittivity and Born charges with their ground state (44 atoms, 45 k-points, 96-point k-mesh for the field's response in a reduced basis, spin-polarised): 14 min on 32 vCPUs (AMD EPYC).", "phono3py and FourPhonon, phonon Boltzmann transport with three-phonon scattering and randomly sampled four-phonon processes, after a fit of force constants to given forces (22 atoms, 250 three-phonon q-points): 8.3 min on 16 vCPUs (Intel Xeon).", "Together these used 37 vCPU-hours."]}}